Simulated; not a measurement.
{"material": "amorphous SiO₂/largely crystalline HfO₂ with an oxide layer of 50% Sr and 50% Zr, at 10.9×10¹⁴ cations/cm²", "family": "thinner and thicker dipole layers between amorphous silica and largely crystalline hafnia", "design": {"dopant": "Zr", "codopant": "Sr", "share": 50, "cations": 12}, "added_cations_1e14_per_cm2": {"Sr": 5.44, "Zr": 5.44}, "method": "Learned potentials made this structure. NEP89 quenched the two films, and PET-MAD relaxed them, and then, with every mass set to 25 u, melted the middle of the stack at 5000 K, held it at 3200 K for 4.5 ps, cooled it to 1400 K in 9 ps and then to 100 K, and relaxed it. r²SCAN at 500 eV (PAW, Γ point, dipole correction) then relaxed it for up to 12 steps, towards 0.12 eV/Å. Atoms tagged 0 stayed where the potentials put them, and those tagged 2 moved as one body. The undoped stacks' and crystalline oxides' values were calculated beforehand in the DFT code, with the same PAW files. A threshold shift is the vacuum step of a blank, which is the same stack with a layer of HfO₂, less this stack's. The blank's layer has as many cations as this one. What HSE06 adds to the blank is taken from a blank with eight. No cell was tested for whether bonds still join the silica to the hafnia.", "check_against_measurements": "At this dose the method failed its check. With La, Al and Y, mean shifts from the blank were 0.37 V off, where predicting no shift gives 0.29, though the three came out in the measured order. From the stack with no layer, which wasn't the check's zero, they were 0.20 V off. The measured values were interpolated or scaled from other doses, and the other elements and quantities are unchecked at this one. Measured with Sr alone, in other stacks: the most negative of five caps of unknown dose (Kirsch et al., Applied Physics Letters, 2008), whose shifts were 0.25 to 0.6 V in size (Sivasubramani et al., VLSI Symposium 2007). No measured shift was compared for Zr.", "limits": "There is no silicon channel, gate metal or fixed charge, and the layer was put at the interface by hand. The potentials have no explicit long-range electrostatics. PET-MAD's energies favour large dipoles more than r²SCAN's do, so it probably exaggerates differences between layers. The slab's free faces can set its gap. The melt's height is fixed by an assumed volume for each oxide, which the added thickness mostly repeats.", "note": "This is one small glass. Its step scatters from glass to glass by 0.6 to 1.2 V, depending on the layer, so only the mean of many is a prediction. A state's shares are as the DFT code divides it among the atoms, and another division would give other shares.", "zero_of_the_shifts": "The blank only adds HfO₂ to HfO₂, which should shift nothing, yet its vacuum step lies 0.41 ± 0.05 V from that of the stack with no layer, for an unknown cause. So the zero of these shifts is unsure by about that much, and those from the blank were mostly more negative than the measured ones.", "threshold_shift_of_all_cells_V": {"mean": -0.906, "standard_error": 0.074, "cells": 127, "mean_from_the_stack_with_no_layer": -0.501}, "r2SCAN": {"vacuum_step_hafnia_less_silica_eV": -0.699, "slab_gap_eV": 4.344, "highest_filled_state_shares": {"O": 0.95, "Si": 0.01, "Hf": 0.0, "Zr": 0.02, "Sr": 0.02}, "lowest_empty_state_shares": {"O": 0.4, "Si": 0.0, "Hf": 0.6, "Zr": 0.0, "Sr": 0.0}, "threshold_shift_V": -0.002, "largest_force_left_eV_per_angstrom": 0.112, "dopants": {"Sr": {"effective_coordination_number": 5.37, "oxygen_bond_angstrom": 2.549, "share_of_its_oxygens_on_Si": 0.39, "share_of_its_oxygens_on_Hf": 0.46}, "Zr": {"effective_coordination_number": 5.33, "oxygen_bond_angstrom": 2.095, "share_of_its_oxygens_on_Si": 0.5, "share_of_its_oxygens_on_Hf": 0.37}}, "Si_O_Si_bridges": 40, "oxygens_on_one_Si": 16, "O_O_bonds": 0}, "structure_from_the_learned_potentials": {"cell_angstrom": [10.5, 10.5, 31.0], "elements": "O O O O O O Si Si O Si Si O Si Si O O O Si O O O O O Si O Si O O O O O O Si O O Si Si Si O Si O O O O Si O O O Si O O Si Si Si O Si O O O Si O Si O O O Si O O O Si O O O Hf O Hf O O Hf O O O O O Hf Hf O O O O O O Hf O Hf O O O O Hf O O O O O O Hf Hf Hf Hf O O Hf O O O Hf Hf O O O Hf O O O Hf Hf Hf O Hf O O O Hf Hf O O Hf O O O O O Hf O O O O O O Zr Sr Sr O Zr O O Zr Sr O O O Sr Sr O Zr O Sr Zr O O O O Zr", "tags": "010010110101110000001111100001100101110110010101000011100010001111111111211221122212122212112112111122211112121122222122212122222121121112112111111111111111111111111111111111", "positions_angstrom": [[6.141, 8.973, 7.598], [10.135, 3.854, 12.086], [9.391, 1.949, 9.358], [10.166, 5.298, 6.552], [0.987, 7.808, 10.178], [6.963, 2.756, 8.711], [8.344, 3.204, 9.453], [10.205, 10.387, 12.578], [1.742, 6.793, 5.78], [4.4, 8.729, 10.773], [8.683, 5.002, 7.158], [2.082, 3.868, 13.027], [8.557, 3.807, 12.417], [3.459, 8.316, 13.459], [5.403, 3.307, 6.753], [3.148, 7.397, 7.957], [1.824, 9.548, 8.281], [3.17, 6.574, 6.552], [3.683, 3.306, 8.731], [4.172, 9.455, 9.347], [4.304, 1.502, 13.588], [7.873, 2.755, 13.395], [9.166, 7.004, 11.054], [3.311, 3.541, 10.322], [4.523, 7.158, 10.468], [0.199, 6.823, 6.302], [8.494, 9.266, 6.874], [4.538, 7.1, 5.824], [6.724, 8.22, 5.303], [3.451, 2.181, 11.133], [4.491, 4.594, 15.38], [7.877, 6.436, 6.937], [0.592, 8.653, 8.868], [1.847, 4.28, 10.505], [10.077, 9.801, 9.352], [9.058, 0.407, 9.839], [0.166, 7.451, 11.522], [6.342, 9.117, 12.96], [7.638, 0.006, 9.112], [7.828, 6.597, 11.832], [3.245, 8.835, 11.913], [3.407, 5.007, 6.804], [8.854, 4.558, 8.732], [0.851, 6.157, 12.194], [5.357, 8.448, 6.241], [8.059, 5.33, 12.864], [4.016, 9.436, 6.583], [5.736, 9.442, 11.428], [8.147, 7.855, 6.092], [7.968, 3.675, 6.473], [6.979, 1.038, 6.765], [7.304, 10.127, 7.586], [0.856, 2.958, 15.857], [5.279, 5.776, 10.198], [9.018, 0.291, 11.452], [4.506, 4.257, 7.719], [0.11, 7.644, 7.704], [5.345, 5.358, 8.633], [7.372, 7.823, 12.793], [3.329, 9.028, 8.032], [9.567, 7.525, 5.324], [6.842, 2.643, 7.101], [7.848, 3.432, 10.973], [9.663, 0.183, 14.05], [0.987, 2.533, 17.463], [7.168, 9.259, 16.726], [4.511, 4.545, 10.915], [1.062, 0.659, 12.24], [6.767, 6.065, 10.752], [1.122, 4.565, 11.965], [0.001, 8.723, 12.524], [1.329, 4.503, 15.737], [10.348, 3.494, 25.695], [3.421, 9.1, 20.365], [6.848, 7.714, 21.803], [10.346, 10.184, 24.17], [5.096, 9.066, 23.883], [6.823, 5.2, 22.082], [5.196, 6.434, 21.597], [5.095, 6.344, 23.683], [5.097, 3.814, 23.873], [6.844, 3.495, 25.693], [3.604, 2.521, 21.509], [8.596, 9.07, 23.877], [5.146, 1.268, 21.588], [6.846, 4.933, 24.163], [10.348, 6.3, 25.635], [10.344, 1.051, 25.647], [3.988, 2.825, 18.647], [1.595, 9.064, 23.878], [10.324, 5.24, 22.009], [3.35, 5.154, 22.013], [1.595, 7.592, 25.267], [3.296, 10.464, 22.014], [3.25, 4.115, 20.202], [8.597, 3.819, 23.881], [7.023, 8.776, 18.296], [1.694, 5.512, 19.936], [8.569, 10.463, 20.103], [6.84, 9.152, 20.358], [5.104, 1.093, 23.686], [8.596, 6.347, 23.681], [3.343, 8.74, 25.697], [6.827, 10.425, 22.077], [3.401, 7.667, 21.764], [8.313, 5.386, 19.727], [4.795, 6.693, 18.214], [1.596, 2.345, 25.272], [8.541, 6.351, 21.549], [5.095, 7.594, 25.27], [10.132, 2.372, 21.342], [5.19, 7.814, 19.977], [10.348, 4.931, 24.164], [3.346, 6.298, 25.639], [1.6, 6.342, 23.681], [10.344, 8.742, 25.694], [3.346, 10.179, 24.169], [10.231, 9.135, 20.259], [6.845, 6.301, 25.638], [6.846, 8.743, 25.696], [8.597, 1.099, 23.686], [1.51, 1.403, 21.551], [1.598, 3.812, 23.877], [10.328, 8.574, 18.252], [3.347, 3.492, 25.694], [3.347, 4.93, 24.164], [8.595, 7.597, 25.265], [5.098, 2.347, 25.268], [3.348, 1.05, 25.638], [8.509, 1.311, 21.58], [1.592, 1.092, 23.689], [1.568, 8.099, 20.104], [8.555, 7.882, 20.04], [6.846, 10.185, 24.171], [2.417, 1.589, 18.425], [10.497, 10.433, 21.958], [3.412, 8.384, 18.348], [8.596, 2.346, 25.272], [5.093, 10.406, 20.091], [6.829, 2.274, 20.921], [6.85, 1.052, 25.646], [1.81, 0.188, 19.859], [6.632, 5.922, 17.653], [1.492, 6.609, 21.634], [10.255, 7.726, 21.738], [7.948, 7.869, 16.18], [3.024, 6.821, 13.814], [1.889, 2.017, 15.037], [4.583, 7.205, 16.26], [3.092, 5.696, 17.796], [8.419, 6.904, 18.204], [4.592, 2.188, 15.811], [5.913, 1.618, 11.906], [5.671, 9.678, 16.256], [2.936, 5.711, 15.545], [1.702, 2.773, 20.012], [6.889, 10.458, 13.582], [3.693, 9.094, 16.335], [10.303, 4.025, 19.403], [5.112, 8.33, 13.703], [9.797, 2.676, 15.531], [3.202, 0.399, 17.088], [6.38, 6.13, 15.049], [10.25, 8.966, 15.655], [2.845, 9.393, 14.497], [8.206, 1.548, 15.118], [8.254, 10.419, 16.429], [6.526, 3.594, 18.658], [1.402, 7.066, 18.19], [10.177, 6.004, 17.83], [4.942, 5.248, 19.844], [1.842, 7.645, 16.336], [6.942, 2.461, 16.315], [2.49, 1.853, 13.065]]}, "structure_after_r2SCAN": {"cell_angstrom": [10.5, 10.5, 31.0], "elements": "O O O O O O Si Si O Si Si O Si Si O O O Si O O O O O Si O Si O O O O O O Si O O Si Si Si O Si O O O O Si O O O Si O O Si Si Si O Si O O O Si O Si O O O Si O O O Si O O O Hf O Hf O O Hf O O O O O Hf Hf O O O O O O Hf O Hf O O O O Hf O O O O O O Hf Hf Hf Hf O O Hf O O O Hf Hf O O O Hf O O O Hf Hf Hf O Hf O O O Hf Hf O O Hf O O O O O Hf O O O O O O Zr Sr Sr O Zr O O Zr Sr O O O Sr Sr O Zr O Sr Zr O O O O Zr", "tags": "010010110101110000001111100001100101110110010101000011100010001111111111211221122212122212112112111122211112121122222122212122222121121112112111111111111111111111111111111111", "positions_angstrom": [[6.141, 8.973, 7.598], [10.173, 3.76, 12.151], [9.391, 1.949, 9.358], [10.166, 5.298, 6.552], [0.997, 7.76, 10.142], [6.963, 2.756, 8.711], [8.345, 3.201, 9.455], [10.198, 10.276, 12.561], [1.742, 6.793, 5.78], [4.414, 8.706, 10.764], [8.683, 5.002, 7.158], [2.128, 3.827, 13.068], [8.586, 3.724, 12.45], [3.507, 8.084, 13.411], [5.403, 3.307, 6.753], [3.148, 7.397, 7.957], [1.824, 9.548, 8.281], [3.17, 6.574, 6.552], [3.683, 3.306, 8.731], [4.172, 9.455, 9.347], [4.262, 1.284, 13.537], [7.896, 2.661, 13.415], [9.194, 6.86, 10.999], [3.319, 3.509, 10.324], [4.582, 7.152, 10.414], [0.199, 6.823, 6.302], [8.494, 9.266, 6.874], [4.538, 7.1, 5.824], [6.724, 8.22, 5.303], [3.478, 2.141, 11.119], [4.401, 4.172, 15.278], [7.877, 6.436, 6.937], [0.592, 8.653, 8.868], [1.836, 4.199, 10.528], [10.077, 9.801, 9.352], [9.058, 0.405, 9.845], [0.177, 7.356, 11.47], [6.361, 9.017, 12.945], [7.638, 0.006, 9.112], [7.866, 6.52, 11.831], [3.258, 8.712, 11.906], [3.407, 5.007, 6.804], [8.854, 4.558, 8.732], [0.869, 6.09, 12.182], [5.357, 8.448, 6.241], [8.098, 5.263, 12.884], [4.016, 9.436, 6.583], [5.743, 9.418, 11.432], [8.147, 7.855, 6.092], [7.968, 3.675, 6.473], [6.979, 1.038, 6.765], [7.304, 10.127, 7.586], [0.795, 2.687, 15.85], [5.292, 5.745, 10.203], [9.006, 0.252, 11.456], [4.506, 4.257, 7.719], [0.11, 7.644, 7.704], [5.345, 5.358, 8.633], [7.466, 7.81, 12.72], [3.329, 9.028, 8.032], [9.567, 7.525, 5.324], [6.842, 2.643, 7.101], [7.882, 3.398, 10.988], [9.662, -0.027, 14.046], [1.004, 2.199, 17.43], [7.108, 8.864, 16.699], [4.494, 4.535, 10.92], [1.038, 0.574, 12.212], [6.771, 5.979, 10.793], [1.148, 4.496, 11.999], [-0.009, 8.626, 12.456], [1.206, 4.247, 15.705], [10.246, 2.932, 25.66], [3.311, 8.576, 20.326], [6.742, 7.176, 21.775], [10.244, 9.622, 24.135], [4.995, 8.504, 23.848], [6.711, 4.65, 22.031], [5.101, 5.916, 21.56], [4.994, 5.782, 23.648], [4.995, 3.252, 23.838], [6.742, 2.933, 25.658], [3.507, 1.964, 21.516], [8.494, 8.507, 23.842], [5.05, 0.718, 21.564], [6.744, 4.371, 24.129], [10.247, 5.738, 25.6], [10.242, 0.489, 25.612], [3.924, 2.319, 18.661], [1.494, 8.502, 23.843], [10.228, 4.684, 21.95], [3.253, 4.606, 22.0], [1.494, 7.03, 25.232], [3.196, 9.902, 21.986], [3.162, 3.573, 20.234], [8.495, 3.257, 23.846], [6.988, 8.361, 18.261], [1.646, 4.981, 19.88], [8.468, 9.915, 20.089], [6.732, 8.628, 20.328], [5.002, 0.531, 23.651], [8.494, 5.784, 23.646], [3.241, 8.178, 25.662], [6.721, 9.878, 22.044], [3.293, 7.119, 21.707], [8.22, 4.866, 19.674], [4.681, 6.212, 18.153], [1.494, 1.783, 25.237], [8.431, 5.794, 21.505], [4.994, 7.031, 25.235], [10.029, 1.799, 21.288], [5.099, 7.299, 19.929], [10.247, 4.369, 24.129], [3.245, 5.735, 25.604], [1.499, 5.779, 23.646], [10.243, 8.179, 25.659], [3.244, 9.616, 24.134], [10.112, 8.578, 20.231], [6.744, 5.739, 25.603], [6.745, 8.18, 25.661], [8.496, 0.537, 23.651], [1.419, 0.84, 21.522], [1.496, 3.25, 23.842], [10.173, 8.058, 18.204], [3.246, 2.93, 25.659], [3.245, 4.368, 24.129], [8.494, 7.034, 25.231], [4.996, 1.785, 25.233], [3.247, 0.488, 25.603], [8.405, 0.769, 21.554], [1.49, 0.53, 23.654], [1.453, 7.565, 20.037], [8.433, 7.342, 20.016], [6.745, 9.622, 24.136], [2.341, 1.134, 18.409], [10.416, 9.867, 21.916], [3.327, 7.903, 18.301], [8.495, 1.784, 25.238], [4.988, 9.878, 20.056], [6.722, 1.734, 20.915], [6.749, 0.49, 25.611], [1.768, -0.322, 19.81], [6.544, 5.489, 17.616], [1.392, 6.066, 21.585], [10.15, 7.17, 21.7], [7.878, 7.47, 16.137], [3.134, 6.555, 13.698], [1.832, 1.804, 14.96], [4.526, 6.778, 16.193], [2.985, 5.274, 17.647], [8.358, 6.465, 18.145], [4.525, 1.754, 15.825], [5.921, 1.553, 11.929], [5.601, 9.284, 16.259], [2.89, 5.346, 15.375], [1.611, 2.256, 20.019], [6.873, 10.359, 13.62], [3.619, 8.667, 16.329], [10.221, 3.522, 19.392], [5.161, 8.153, 13.627], [9.731, 2.37, 15.588], [3.084, -0.027, 17.033], [6.354, 5.639, 15.072], [10.184, 8.643, 15.605], [2.845, 9.074, 14.496], [8.144, 1.248, 15.089], [8.175, 10.041, 16.358], [6.47, 3.175, 18.711], [1.309, 6.557, 18.091], [10.088, 5.505, 17.796], [4.804, 4.755, 19.789], [1.745, 7.259, 16.262], [6.869, 2.123, 16.281], [2.483, 1.759, 13.02]]}, "run_times": ["melt and quench of 2 cells with the learned potential PET-MAD, 64 runs (174 atoms): 2,868 to 5,263 s each on 4 vCPUs (AMD EPYC, Intel Xeon).", "r²SCAN relaxation, 127 runs (174 atoms): 126 to 1,047 s each on 16 vCPUs (AMD EPYC, Intel Xeon).", "HSE06 single point, 4 runs (174 atoms): 421 to 773 s each on 16 vCPUs (AMD EPYC)."]}